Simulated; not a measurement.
{"formula": "Na2Fe(HPO3)2", "space_group": "Pnma", "property": "Bader charges", "method": {"name": "r²SCAN+U (U = 2.5 eV on Fe), with Bader's analysis of the density", "program": "our DFT code", "known_error": "In our tests on over 100 crystals, our DFT code's and VASP's mean charges of an element differed by 0.01 e in the median, and by about 0.3 e at most, in perchlorates, where our DFT code's match a calculation with all the electrons."}, "notes": ["A Bader charge is not an oxidation state: in a salt it's usually smaller, and in an alloy it also counts how the atoms share the space.", "Our own script averages the atoms' charges, and gives any maximum of the density on a bond between two like atoms of a non-metal or metalloid to those atoms.", "The remaining notes are on the crystal's structure and ground state.", "In our tests on oxides, the gap in r²SCAN with a U missed measured ones by 0.5 eV on average, and was about as often too wide as too narrow.", "r²SCAN+U can choose the wrong magnetic order, or give one to a crystal that really has none."], "values": {"mean_charges_e": {"Na": 0.9, "Fe": 1.55, "H": -0.61, "P": 3.67, "O": -1.58}, "mean_basin_volumes_Å3": {"Na": 8.8, "Fe": 9.5, "H": 10.0, "P": 3.6, "O": 16.2}}, "structure": {"cell": {"a": 12.046, "b": 5.466, "c": 9.208}, "sites": [["Na", "4c", 0.0953, 0.25, 0.2289], ["Na", "4c", 0.2199, 0.25, 0.8241], ["Fe", "4c", 0.3377, 0.25, 0.1365], ["H", "4c", 0.0775, 0.25, 0.4982], ["H", "4c", 0.4323, 0.25, 0.4902], ["P", "4c", 0.0161, 0.25, 0.6274], ["P", "4c", 0.3159, 0.25, 0.5047], ["O", "4c", 0.2661, 0.25, 0.3526], ["O", "4c", 0.3942, 0.25, 0.9151], ["O", "8d", 0.0517, 0.0211, 0.7113], ["O", "8d", 0.2119, 0.5176, 0.0899]], "relaxed_in": "r²SCAN+U (U = 2.5 eV on Fe)", "starting_structure": "a measured one from the Crystallography Open Database"}, "ground_state": {"method": "r²SCAN+U", "program": "our DFT code", "energy_above_hull_meV_per_atom": 0, "magnetic_order": "antiferromagnetic"}, "run_times": {"this_property": ["Our DFT code, r²SCAN+U single point with Bader charges (104 atoms, 36 k-points, spin-polarised): 7.5 min on 16 vCPUs (AMD EPYC)."]}}